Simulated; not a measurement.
{"conductor": "CoAl (CsCl type)", "space_group": "Pm-3m (221)", "shape": "a free-standing wire along [111]", "atoms_in_the_bare_cut's_repeat": "Al19Co19", "nominal_diameter_nm_at_PBEsol's_lattice": 1.06, "series": ["The wires of CoAl (CsCl type) along [111]"], "about": "The ballistic conductance counts the channels that are open along the current, with the atoms at rest. It's the most that this perfect periodic structure could pass, with ideal contacts, and isn't a resistivity: a real line conducts far less once it's longer than a mean free path, and roughness can scatter its surface's states most.", "method": "Plane-wave PAW DFT in VASP, in PBEsol, r²SCAN and RPBE, at 450 eV, with the datasets Al and Co, about 11 Å of vacuum and no dipole correction. The structure is PBEsol's, and in r²SCAN and RPBE it's scaled evenly to that method's own bulk volume, without being relaxed again. The self-consistent run, which gives the work function, has a Gaussian smearing of 0.06 eV, and k-points that span 60 Å or more. In its fixed potential we took the bands and their slopes at 39 k-points in PBEsol, on a mesh that is 3 times as fine near the Fermi level. Our own script then continued each level linearly across its cell of that mesh, found the chemical potential at 300 K, and averaged the number of open channels over the electrons' energies. The bulk's values are calculated likewise, along the same direction. The nominal diameter and cross-section are those of a cylinder that holds the conductor's atoms at the bulk's mean volume for an atom. The excess energy is at 0 K, over as much of the bulk crystal as its atoms make. 1 fΩ m² is 10⁻¹⁵ Ω m², and one quantum is 77.5 µS.", "structure_found_by": "Of the round cuts of about this diameter through the crystal, we took the one that breaks the fewest bonds for its girth and keeps near the formula, by a count of bonds and not by DFT. It keeps PBEsol's bulk lattice along its axis, in the shortest repeat. PBEsol relaxed all its atoms, both as cut and from a shaken start with no symmetry. The shaken one ended no lower, to within 11 meV, so PBEsol then relaxed the other. Longer repeats and other packings weren't searched, so it needn't be the lowest form, and a real wire might reconstruct or break up. PBEsol's relaxation has 0.1 eV of smearing, and k-points that span 40 Å or more. With those it also tried a start with parallel moments and one with mixed signs. The cell is 0.307 eV lower with moments, so it was relaxed again with them, and the other methods start from those. Each method's final run also started from larger moments, whose state is taken, with no further relaxation, if it's over 3 meV lower. Another magnetic order may be lower still.", "tests": "Our sums gave free electrons' exact conductance within 1% in one, two and three dimensions, but they can miscount at a node or a small gap, usually upwards, unless the mesh there is very fine. Several metals' bulk conductances are within about 1% of those that a second code, our DFT code, gave by another method, and CoSi's and CuAl2's within 3%. A finer mesh moved most tested bulks' by at most about 1%. In six wires, of Cu, Ru, Mo, NiAl, CoSi and NbAs, a cutoff of 600 eV, 5 Å more vacuum or denser k-points in the self-consistent run moved r²SCAN's conductance by at most 1.3%, its excess energy by 0.2% and its work function by 0.09 eV (2%). Two other settings matter more. ", "lab_check": "The conductance hasn't been checked against measurements. The work functions missed our check, on 24 clean faces of ten elements, in films of 1.5 nm or more, against Derry, Kern and Worth's recommended values (as arXiv:1902.07811 quotes them). On average r²SCAN's were 0.28 eV (5.9%) off, PBEsol's 0.20 eV (4.2%) and RPBE's 0.41 eV (8.7%), mostly too low, where our mark was 5%. Their changes between faces were 38 to 43% off, against a mark of 35%, though about 89% had the right sign.", "results": {"PBEsol": {"ballistic_conductance_along": {"[111]": {"in_quanta_of_2e2_over_h": 5.95, "per_area_of_the_cross_section_per_fOhm_m2": 0.527, "the_bulk's_per_fOhm_m2": 0.439, "over_the_bulk's": 1.2, "quanta_with_the_chemical_potential_shifted_by_eV": {"-0.2": 7.56, "-0.1": 7.71, "+0.1": 6.03, "+0.2": 6.09}, "percent_in_the_up_spin": 39, "conductivity_over_the_bulk's_if_all_states_had_one_lifetime": 0.652}}, "density_of_states_at_the_chemical_potential_per_eV_and_atom_of_the_conductor": 0.564, "the_bulk's_density_of_states": 0.343, "work_function_eV": 4.71, "excess_energy_eV_per_atom": 0.735, "excess_energy_per_nominal_surface_J_m2": 2.76, "moments_in_the_atoms'_spheres_muB": {"least": -0.02, "most": 0.65, "sum": 7.71}}, "r²SCAN": {"lengths_scaled_by": 0.9994, "ballistic_conductance_along": {"[111]": {"in_quanta_of_2e2_over_h": 4.93, "per_area_of_the_cross_section_per_fOhm_m2": 0.437, "the_bulk's_per_fOhm_m2": 0.379, "over_the_bulk's": 1.15, "quanta_with_the_chemical_potential_shifted_by_eV": {"-0.2": 3.73, "-0.1": 4.58, "+0.1": 7.01, "+0.2": 7.06}, "percent_in_the_up_spin": 38, "conductivity_over_the_bulk's_if_all_states_had_one_lifetime": 0.779}}, "density_of_states_at_the_chemical_potential_per_eV_and_atom_of_the_conductor": 0.381, "the_bulk's_density_of_states": 0.299, "work_function_eV": 4.64, "excess_energy_eV_per_atom": 0.699, "excess_energy_per_nominal_surface_J_m2": 2.63, "moments_in_the_atoms'_spheres_muB": {"least": -0.16, "most": 1.28, "sum": 12.68}}, "RPBE": {"lengths_scaled_by": 1.0172, "ballistic_conductance_along": {"[111]": {"in_quanta_of_2e2_over_h": 6.79, "per_area_of_the_cross_section_per_fOhm_m2": 0.582, "the_bulk's_per_fOhm_m2": 0.421, "over_the_bulk's": 1.38, "quanta_with_the_chemical_potential_shifted_by_eV": {"-0.2": 8.36, "-0.1": 6.52, "+0.1": 5.48, "+0.2": 6.73}, "percent_in_the_up_spin": 34, "conductivity_over_the_bulk's_if_all_states_had_one_lifetime": 0.767}}, "density_of_states_at_the_chemical_potential_per_eV_and_atom_of_the_conductor": 0.694, "the_bulk's_density_of_states": 0.374, "work_function_eV": 4.53, "excess_energy_eV_per_atom": 0.613, "excess_energy_per_nominal_surface_J_m2": 2.23, "moments_in_the_atoms'_spheres_muB": {"least": -0.02, "most": 0.84, "sum": 9.45}}}, "agreement_on_the_conductance_per_area": {"[111]": {"range_across_methods_as_percent_of_their_mean": 28, "it_is": "above the bulk's in every method"}}, "inside_the_wire": {"about": "In PBEsol. The shares of the conductance along [111] weigh each state by its projections on the atoms' spheres, which favour d orbitals.", "a_bond_joins_atoms_of_the_ideal_cut_within_A": 2.93, "percent_of_the_bulk's_bonds_lost": 23, "mean_change_in_a_bond's_length_percent": -0.8, "widest_distance_across_between_nuclei_A": 9.1, "percent_of_atoms_that_lost_a_bond": 63, "percent_of_the_conductance_on_those": 76}, "structure_in_PBEsol": {"repeat_A": [[4.8899, 0.0, 0.0]], "currents'_directions": {"[111]": [1.0, 0.0, 0.0]}, "atoms_A": [["Co", 0.0, 5.05, 8.747], ["Al", 2.445, 5.05, 8.747], ["Al", 4.08, 3.917, 10.709], ["Al", 4.08, 3.917, 6.785], ["Co", 3.247, 6.184, 10.711], ["Co", 1.643, 7.318, 8.747], ["Co", 1.643, 3.916, 10.711], ["Co", 3.247, 6.184, 6.783], ["Co", 3.247, 2.782, 8.747], ["Co", 1.643, 3.916, 6.783], ["Al", 0.81, 6.183, 10.709], ["Al", 4.08, 7.315, 8.747], ["Al", 0.81, 6.183, 6.785], ["Al", 0.81, 2.785, 8.747], ["Al", 2.445, 5.05, 12.815], ["Al", 2.445, 1.527, 6.713], ["Co", 0.0, 8.439, 10.703], ["Co", 0.0, 5.05, 12.66], ["Co", 0.0, 5.05, 4.834], ["Co", 0.0, 1.661, 6.79], ["Al", 2.445, 8.573, 10.781], ["Al", 2.445, 1.527, 10.781], ["Al", 2.445, 5.05, 4.678], ["Co", 0.0, 8.439, 6.79], ["Co", 0.0, 1.661, 10.703], ["Al", 2.445, 8.573, 6.713], ["Al", 4.058, 7.336, 12.707], ["Co", 1.58, 7.273, 12.597], ["Co", 3.31, 9.496, 8.747], ["Co", 3.31, 2.827, 12.597], ["Co", 1.58, 7.273, 4.897], ["Co", 1.58, 0.604, 8.747], ["Co", 3.31, 2.827, 4.897], ["Al", 0.832, 9.622, 8.747], ["Al", 0.832, 2.764, 12.707], ["Al", 4.058, 7.336, 4.787], ["Al", 4.058, 0.478, 8.747], ["Al", 0.832, 2.764, 4.787]], "their_moments_muB": [0.05, -0.01, -0.01, -0.01, 0.14, 0.14, 0.14, 0.14, 0.14, 0.14, -0.01, -0.01, -0.01, -0.01, -0.01, -0.01, 0.54, 0.54, 0.54, 0.54, -0.01, -0.01, -0.01, 0.54, 0.54, -0.01, -0.02, 0.68, 0.68, 0.68, 0.68, 0.68, 0.68, -0.02, -0.02, -0.02, -0.02, -0.02]}, "run_times": ["PBEsol relaxation of a bulk crystal, in VASP (2 atoms): 5 s on 16 vCPUs (AMD EPYC).", "PBEsol bands of a bulk crystal, in VASP (2 atoms): 82 s on 16 vCPUs (AMD EPYC).", "r²SCAN relaxation of a bulk crystal, in VASP, 2 runs (2 atoms): 16 to 30 s each on 16 vCPUs (AMD EPYC).", "r²SCAN bands of a bulk crystal, in VASP (2 atoms): 194 s on 16 vCPUs (AMD EPYC).", "RPBE relaxation of a bulk crystal, in VASP, 2 runs (2 atoms): 6 to 12 s each on 16 vCPUs (AMD EPYC).", "RPBE bands of a bulk crystal, in VASP (2 atoms): 70 s on 16 vCPUs (AMD EPYC).", "PBEsol relaxation of a wire, in VASP, 4 runs (38 atoms): 280 to 1,660 s each on 32 vCPUs (AMD EPYC, Intel Xeon).", "PBEsol single point of a wire, in VASP, 3 runs (38 atoms): 474 to 1,881 s each on 32 vCPUs (Intel Xeon).", "PBEsol bands of a wire, in VASP (38 atoms): 1,811 s on 32 vCPUs (AMD EPYC).", "PBEsol single point of a bulk crystal, in VASP (2 atoms): 15 s on 16 vCPUs (Intel Xeon).", "r²SCAN bands of a wire, in VASP (38 atoms): 5,979 s on 32 vCPUs (AMD EPYC).", "r²SCAN single point of a wire, in VASP (38 atoms): 1,393 s on 32 vCPUs (AMD EPYC).", "r²SCAN single point of a bulk crystal, in VASP (2 atoms): 38 s on 16 vCPUs (Intel Xeon).", "RPBE bands of a wire, in VASP (38 atoms): 3,486 s on 32 vCPUs (Intel Xeon).", "RPBE single point of a wire, in VASP (38 atoms): 764 s on 32 vCPUs (AMD EPYC).", "RPBE single point of a bulk crystal, in VASP (2 atoms): 17 s on 16 vCPUs (AMD EPYC)."]}